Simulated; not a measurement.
{"formula": "OsAs2", "space_group": "Pnnm", "property": "an insulator's gap by self-consistent GW, the same whatever the starting functional", "method": {"name": "QSGW, starting from the crystal as relaxed in r²SCAN", "program": "VASP 6.6.1; our DFT code", "as_run": ["QSGW, by VASP on top of our DFT code's G₀W₀, on the structure that r²SCAN relaxed in our DFT code, without spin–orbit coupling or phonons. Starting from HSE06, the levels and orbitals are iterated in both G and the screening."], "by_quantity": ["band gap, least direct gap: QSGW"], "in_general": "Quasiparticle self-consistent GW iterates the levels and orbitals until they reproduce themselves, so it doesn't depend on the starting functional. Its screening lacks the attraction between electrons and holes and is too weak, so its gaps were 0.55 eV wider than measured ones on average over 154 crystals (Großmann and colleagues, 2025). Spin–orbit coupling and phonons, which both narrow gaps, are left out. Our DFT code calculates the first step and VASP the further cycles. Our own scripts extrapolate the first step in plane waves and k-points, add the cycles' change, corrected for their coarse mesh, and interpolate onto denser bands."}, "notes": ["QSGW, by VASP on top of our DFT code's G₀W₀, on the structure that r²SCAN relaxed in our DFT code, without spin–orbit coupling or phonons. Starting from HSE06, the levels and orbitals are iterated in both G and the screening."], "values": {"band_gap_by_QSGW_in_eV": 1.14, "least_direct_gap_by_QSGW_in_eV": 1.41}, "structure": {"cell": {"a": 5.42, "b": 6.208, "c": 3.041}, "sites": [["Os", "2a", 0, 0, 0], ["As", "4g", 0.171, 0.3664, 0]], "relaxed_in": "r²SCAN", "starting_structure": "a measured one from the Crystallography Open Database"}, "notes_on_the_results": {"notes": ["Band gap by QSGW: 1.14 eV, indirect, from a point near k = (0, 0.37, 0.19) to a point near k = (0, 0, 0.21). The least direct gap is 1.41 eV, at a point near k = (0.01, 0.25, 0.22). Here k is in the reciprocal axes of the conventional cell.", "Between the two edge states HSE06 gives a gap of 1.26 eV, one step of GW from it gives 1.10 and QSGW gives 1.14.", "Spin–orbit coupling narrows r²SCAN's gap by 0.03 eV, which isn't included."], "on_the_method": {"caveats": ["The numerical error is about ±0.22 eV, its largest part from the wide broadening with which the cycles were run."], "uncertainty_of_the_calculation": {"band gap": "0.22 eV"}}}, "run_times": {"this_calculation": ["Our DFT code, G₀W₀@HSE06 quasiparticle energies with their ground state (6 atoms, 64 k-points, 278 bands, 100 eV screening cutoff): 37 s on 4 vCPUs (AMD EPYC).", "Our DFT code, G₀W₀@HSE06 quasiparticle energies with their ground state (6 atoms, 128 k-points, 278 bands, 100 eV screening cutoff): 37 s on 16 vCPUs (Intel Xeon).", "Our DFT code, G₀W₀@r²SCAN quasiparticle energies with their ground state, 3 runs (6 atoms, 6 k-points): from 4 s (278 bands, 100 eV screening cutoff) to 13 s (1,020 bands, 260 eV screening cutoff) on 4 vCPUs (AMD EPYC), summing to 24 s.", "Our DFT code, G₀W₀@r²SCAN quasiparticle energies with their ground state (6 atoms, 6 k-points, 1,905 bands, 400 eV screening cutoff): 35 s on 16 vCPUs (Intel Xeon).", "Our DFT code, r²SCAN single point with band energies, 2 runs (6 atoms, 224 k-points): 4 s (bands at 5 k-points) and 5 s (bands at 33 k-points) on 4 vCPUs (AMD EPYC).", "Our DFT code, r²SCAN+SOC single point with band energies (6 atoms, 144 k-points, with a search for the band edges over many further k-points): 5 s on 16 vCPUs (AMD EPYC)."]}}